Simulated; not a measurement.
{"formula": "SrTe", "space_group": "Fm-3m", "property": "the band gap in LAK, TASK, mTASK or HLE17, semilocal stand-ins for a hybrid", "method": {"name": "a meta-GGA made for gaps, starting from the crystal as relaxed in r²SCAN+rVV10", "program": "VASP 6.6.1", "settings": {"functional": "TASK"}, "run_in": "TASK", "in_general": "Each meta-GGA is self-consistent on the ground state's structure and magnetic order, without spin–orbit coupling. In our tests against measured gaps, mean errors for s–p semiconductors and wide-gap insulators were: TASK +0.1 and −0.5 eV, mTASK +0.4 and +0.5, LAK −0.2 and −2.4, HLE17 −0.3 and −1.7, and r²SCAN −0.6 and −2.5. All were low for oxides with empty d shells, and TASK averaged −0.7 in oxides and fluorides. VASP gives the levels, and our own scripts find the band edges. Any check in GPAW calls Libxc through a wrapper of our own for LAK and HLE17, and makes some of its PAW files afresh."}, "values": {"band_gap_in_TASK_in_eV": 3.08, "excess_of_the_least_direct_gap_over_the_band_gap_in_TASK_in_eV": 0.76}, "structure": {"cell": {"a": 6.666}, "sites": [["Sr", "4a", 0, 0, 0], ["Te", "4b", 0.5, 0.5, 0.5]], "relaxed_in": "r²SCAN+rVV10", "starting_structure": "a calculated one from the Materials Project"}, "notes_on_the_results": {"notes": ["Band gap in TASK, by VASP, on the structure that r²SCAN+rVV10 gave: 3.08 eV, indirect, from Γ to X. The least direct gap is 3.84 eV, at X.", "Band gap in r²SCAN+rVV10 itself, by our DFT code in the ground state: 2.08 eV, indirect, from Γ to X."]}, "run_times": {"this_calculation": ["VASP, TASK ground state and band-edge search (2 atoms, 5×5×5 k-mesh): 25 s on 16 vCPUs (AMD EPYC)."]}}